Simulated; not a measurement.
{"formula": "CuIn4SnS8", "space_group": "R3m", "property": "optical response and colour of a metal", "method": {"name": "r²SCAN", "program": "dft", "known_error": "In our tests on 21 metals, its reflectance near 633 nm missed the measured one by 4 percentage points in the median, but by 19 to 28 in copper, TiN and AuAl₂, and in an earlier test by 38 in VN."}, "notes": ["The spectrum is that of independent particles, without local fields or spin–orbit coupling. The free electrons' damping isn't calculated, but taken as 0.1 eV. The transitions between bands are smeared by 0.1 eV, and their lifetimes, which would smooth peaks and dips, are left out.", "A reflectance is a flat surface's at normal incidence, and the colour is that of its mirror reflection in daylight. They and ε are means over polarisations. The film is free-standing and has that mean ε, and the sunlight is AM1.5G. The sphere is far smaller than the wavelength, and a value for a range is a mean over photon energy.", "The lowest plasmon is taken as the first energy at which ε₁ rises through zero with an ε₂ under 2, or under 5 if that zero is sharp. The strongest peak of energy loss can lie far higher. Over 8 eV ε₁ often grazes zero, so the plasmon can be many eV wide, and another zero could have counted. Its energy hasn't been tested against measurement."], "structure": {"cell": {"a": 7.663, "c": 18.483}, "sites": [["Cu", "3a", 0, 0, 0], ["In", "3a", 0, 0, 0.244], ["In", "9b", 0.1741, 0.8259, 0.4536], ["Sn", "3a", 0, 0, 0.6282], ["S", "3a", 0, 0, 0.3802], ["S", "3a", 0, 0, 0.8696], ["S", "9b", 0.1664, 0.8336, 0.7075], ["S", "9b", 0.1773, 0.8227, 0.2016]], "relaxed_in": "r²SCAN", "starting_structure": "a calculated one from the Alexandria database"}, "values": {"unscreened_plasma_energy_of_free_electrons_eV": 2.05, "least_unscreened_plasma_energy_over_polarisations_eV": 1.8, "polarisation_of_plasmon_and_onset": "across c", "lowest_plasmon_eV": 16.71, "interband_onset_eV": 0.51, "reflectance_percent": {"450 nm": 27, "550 nm": 24, "633 nm": 23, "650 nm": 23}, "permittivity_at_633_nm": {"ε1": 7.4, "ε2": 2.2}, "interband_ε2": {"0.5 eV": 1.1, "0.75 eV": 1.0, "1 eV": 0.72, "1.25 eV": 2.4, "1.5 eV": 1.6, "2 eV": 2.0, "3 eV": 4.1, "5 eV": 9.6}, "colour_CIELAB": {"L*": 56, "a*": 0, "b*": -5, "C*": 5}, "sunlight_absorbed_by_an_opaque_piece_percent": 77, "daylight_through_a_10_nm_film_percent": 71, "width_of_hyperbolic_range_eV": 0.0, "absorption_of_a_small_sphere_in_water_um2_per_um3": {"400 to 700 nm": 4.7, "700 to 1350 nm": 2.6}, "mean_interband_ε2_from_800_to_2500_nm": 1.3}, "ground_state": {"method": "r²SCAN", "program": "dft", "energy_above_hull_meV_per_atom": 40, "magnetic_order": "none"}, "notes_on_the_results": {"notes": ["The free electrons' plasma energy is 2.05 eV (2.2 across c and 1.8 along c). The plasmon is given for light polarised across c, where the crystal conducts best. That polarisation's ε₁ first rises through zero at 0.71 eV, but with an ε₂ of 2.5 that is too damped to count as a plasmon. With such a loss a zero counts only if its width is under a fifth of its energy, and this one's width is 0.20 eV, which depends on the assumed damping. The lowest zero that is sharp, or has little loss, is the plasmon at 16.71 eV. By axis, the lowest plasmons are: none under 8 eV (a zero at 0.71 eV is too damped) across c and 0.63 eV along c.", "Up to 8 eV, the mean ε₂ of the transitions between bands has local peaks of 2.3 at 1.3 eV and 11 at 5.8 eV. For light polarised across c, the ε₂ of the transitions between bands first reaches 1 at 0.51 eV. A clear window, in which it stays under 1 just above the plasmon, is looked for only where the plasmon lies under 5 eV.", "Between 0.5 and 5 eV, a small sphere of it in water absorbs with its most prominent peak at 0.61 eV, where its cross-section for each volume is 18 μm² per μm³ and ε is −3.2 + 2.9i for the polarisation that absorbs most. By 5 eV that cross-section has risen further, to 30. The sphere's plasmon needs ε₁ near −3.5 and a small ε₂.", "From 0.64 eV to 0.70 eV, ε₁ is negative for one polarisation and positive for another. But to count as hyperbolic it has to be larger in size than ε₂ in both, and no such range is 0.05 eV wide. Within that stretch it comes nearest at 0.66 eV, where ε is −1.3 + 2.6i across c and 0.76 + 1.5i along c."]}, "run_times": {"this_property": ["r²SCAN single point with independent-particle optics (14 atoms, 6×6×6 k-mesh, 89 empty bands): 48 min on 4 vCPUs (AMD EPYC)."]}}